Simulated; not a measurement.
{"formula": "KNbS3", "space_group": "P2_1/m", "property": "refractive index and optical absorption", "method": {"name": "r²SCAN+rVV10 by independent particles, moved to HSE06's gap, without excitons, local fields, phonons or spin–orbit coupling", "program": "dft", "known_error": "In our tests on 54 crystals with direct gaps over 1.2 eV, it missed the refractive index measured below the gap by 3% on average, while Abbe numbers were about a quarter too high, and absorption near the edge was often only half the measured."}, "notes": ["The onsets share the error of HSE06's gap. In our tests on 150 semiconductors to which it gave 1 to 4 eV, HSE06 missed the measured gap by 0.3 eV on average, and was up to about 1 eV too narrow in ionic ones.", "Coordinates of k are in the reciprocal axes of the conventional cell."], "caution": "The crystal's structure or ground state is in some doubt; see the notes after the results.", "structure": {"cell": {"a": 6.406, "b": 6.516, "c": 6.213, "beta": 99.67}, "sites": [["K", "2e", 0.1393, 0.25, 0.3279], ["Nb", "2e", 0.5843, 0.25, 0.9439], ["S", "2e", 0.8857, 0.25, 0.816], ["S", "4f", 0.3716, 0.5098, 0.7467]], "relaxed_in": "r²SCAN+rVV10", "starting_structure": "a guess, made by putting other elements into a known structure and scaling its cell"}, "values": {"refractive_index_at_long_wavelengths": 2.66, "electronic_permittivity": 7.1, "refractive_index_at_589_nm": 2.67, "refractive_index_at_589_nm_by_polarisation": {"along b": 2.88, "nearly perpendicular to the ab plane": 2.7, "at 3° from a": 2.83}, "birefringence_at_long_wavelengths": 0.667, "birefringence_at_589_nm": 0.177, "abbe_number": null, "onset_of_direct_absorption_at_1_per_μm_eV": 1.3, "onset_above_band_gap_eV": 0.11, "onset_of_direct_absorption_at_10_per_μm_eV": 1.69, "direct_absorption_at_589_nm_per_μm": 19, "efficiency_of_an_ideal_solar_cell_0.5_μm_thick_by_direct_absorption_percent": 28.9}, "ground_state": {"method": "r²SCAN+rVV10", "program": "dft", "energy_above_hull_meV_per_atom": 33, "magnetic_order": "none"}, "notes_on_the_results": {"notes": ["Every transition is moved up by 0.50 eV, which makes the least direct gap 1.26 eV, as in HSE06. The band gap in HSE06 is 1.19 eV, and without phonons nothing is absorbed between the two.", "The transition across r²SCAN+rVV10's least direct gap, at a point near k = (0.3, 0, −0.48), is weak: its Kane energy 2|p|²/m is 0.10 eV, as a mean over polarisations. The first transition at that point whose mean Kane energy is 1 eV or more lies 1.96 eV higher.", "Some polarisation reaches 1 per μm at 1.27 eV, and at 2.71 eV all of them do, a spread of 1.45 eV. The first polarisation lies along b and the last at 21° from a, 90° apart.", "Up to 8 eV, the mean ε₂, smoothed by 0.1 eV, has peaks of 4.0 at 1.8 eV, 7.8 at 3.9 eV and 6.5 at 5.5 eV.", "Light of 589 nm lies above the direct gap, so the index there is the real part of a complex one, which we haven't tested and which can change fast with the wavelength. The mean index doesn't rise from 656 nm to 486, where it is 2.76 and 2.59, so it has no Abbe number.", "Sunlight (AM1.5G) offers 40.7 mA/cm² above the band gap of 1.19 eV, of which a film 500 nm thick on a mirror, with no reflection at its front, absorbs 35.4 by direct transitions. With only the radiative loss of a perfect absorber with that gap, a film's efficiency would be 28.9%.", "The remaining notes are on the crystal's structure and ground state.", "The crystal's relaxation moved far from the starting structure.", "At its size, the gap in r²SCAN+rVV10 is typically 20 to 40% too narrow, by our tests, and can be under half the real one."]}, "run_times": {"this_property": ["HSE06 single point with band energies (10 atoms, 60 k-points, bands at 5 k-points): 27 s on 16 vCPUs (Intel Xeon).", "HSE06 single point (10 atoms, 60 k-points): 16 s on 16 vCPUs (Intel Xeon).", "r²SCAN+rVV10 single point with independent-particle optics (10 atoms, 126 k-points, 97 bands, k·p interpolation between the k-points): 1.8 min on 4 vCPUs (Intel Xeon).", "r²SCAN+rVV10 single point with independent-particle optics (10 atoms, 126 k-points, 1 k-point for the optics, 26 empty bands): 46 s on 4 vCPUs (Intel Xeon).", "Together these used 22 vCPU-minutes."]}}